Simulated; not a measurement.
{"formula": "Sc4AgInGa2", "space_group": "R-3m", "property": "Bader charges", "method": {"name": "r²SCAN, with Bader's analysis of the density", "program": "our DFT code", "known_error": "In our tests on over 100 crystals, our DFT code's and VASP's mean charges of an element differed by 0.01 e in the median, and by about 0.3 e at most, in perchlorates, where our DFT code's match a calculation with all the electrons."}, "notes": ["Sites are numbered by element in the order of the structure's list, and are given only where an element's atoms differ by 0.05 e or more.", "A Bader charge is not an oxidation state: in a salt it's usually smaller, and in an alloy it also counts how the atoms share the space.", "Our own script averages the atoms' charges, and gives any maximum of the density on a bond between two like atoms of a non-metal or metalloid to those atoms.", "Electrons between the atoms, as in an electride, count as an atom's unless the density has a maximum there."], "structure": {"cell": {"a": 4.828, "c": 23.777}, "sites": [["Sc", "6c", 0, 0, 0.1223], ["Sc", "6c", 0, 0, 0.3729], ["Ag", "3a", 0, 0, 0], ["In", "3b", 0, 0, 0.5], ["Ga", "6c", 0, 0, 0.2522]], "relaxed_in": "r²SCAN", "starting_structure": "a calculated one from the Alexandria database"}, "values": {"mean_charges_e": {"Sc": 1.43, "Ag": -1.43, "In": -1.4, "Ga": -1.44}, "charges_of_unlike_sites_e": {"Sc1": 1.4, "Sc2": 1.46}, "mean_basin_volumes_Å3": {"Sc": 12.5, "Ag": 26.4, "In": 30.1, "Ga": 26.8}}, "ground_state": {"method": "r²SCAN", "program": "our DFT code", "energy_above_hull_meV_per_atom": 54, "magnetic_order": "none"}, "run_times": {"this_property": ["Our DFT code, r²SCAN single point with Bader charges (8 atoms, 500 k-points): 18 s on 4 vCPUs (AMD EPYC)."]}}